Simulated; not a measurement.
{"formula": "Li2GeVO5", "space_group": "P4/nmm", "property": "altermagnetism and spin splitting", "method": {"name": "r²SCAN+U (U = 1 eV on V)", "program": "dft", "known_error": "Its classing of a given order agreed with a second analysis for all 137 antiferromagnets in our tests, so it is as sure as the calculated order and structure."}, "notes": ["These values belong to the calculated collinear order, which may well not be the real one, and another order would have others.", "The remaining notes are on the crystal's structure and ground state.", "r²SCAN+U can choose the wrong magnetic order, or give one to a crystal that really has none.", "A U can give moments to a compound with one d electron that really has none, as it does the metal SrVO₃, and VO₂, whose ions really pair."], "caution": "The crystal's structure or ground state is in some doubt; see the notes after the results.", "values": {"is_altermagnet": false, "largest_spin_moment_within_a_sphere_μB": 0.71}, "structure": {"origin_choice": 2, "cell": {"a": 6.508, "c": 4.511}, "sites": [["Li", "4d", 0, 0, 0], ["Ge", "2b", 0.75, 0.25, 0.5], ["V", "2c", 0.25, 0.25, 0.4046], ["O", "2c", 0.25, 0.25, 0.7672], ["O", "8i", 0.25, 0.5356, 0.2655]], "relaxed_in": "r²SCAN+U (U = 1 eV on V)", "starting_structure": "a calculated one from the Materials Project"}, "ground_state": {"method": "r²SCAN+U", "program": "dft", "energy_above_hull_meV_per_atom": 3, "magnetic_order": "antiferromagnetic", "kind_of_order_is_decided_in_this_method": false}, "notes_on_the_results": {"notes": ["In the calculated order, spins are parallel out to 4.51 Å, and opposed in half of the V–V pairs at 4.68 Å and in half at 5.87 Å. The real crystal's pattern can be another.", "It isn't an altermagnet, since a translation takes one spin's atoms to the other's, which makes the two spins' bands the same at every k-point. None of the orders that were searched is one.", "The remaining notes are on the crystal's structure and ground state.", "The magnetic order is undecided, since the lowest states are too close to rank with confidence.", "The gap depends on the order: in r²SCAN+U and on the same k-points, another state, with a net moment of 1.0 μB per formula unit, has a gap that is 0.28 eV narrower."]}}